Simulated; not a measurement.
{"formula": "PuNi3", "space_group": "R-3m", "property": "Bader charges", "method": {"name": "r²SCAN, with Bader's analysis of the density", "program": "our DFT code", "known_error": "In our tests on over 100 crystals, our DFT code's and VASP's mean charges of an element differed by 0.01 e in the median, and by about 0.3 e at most, in perchlorates, where our DFT code's match a calculation with all the electrons."}, "notes": ["Sites are numbered by element in the order of the structure's list, and are given only where an element's atoms differ by 0.05 e or more.", "A Bader charge is not an oxidation state: in a salt it's usually smaller, and in an alloy it also counts how the atoms share the space.", "Our own script averages the atoms' charges, and gives any maximum of the density on a bond between two like atoms of a non-metal or metalloid to those atoms.", "Electrons between the atoms, as in an electride, count as an atom's unless the density has a maximum there.", "The values leave out spin–orbit coupling.", "The remaining notes are on the crystal's structure and ground state.", "A partly filled 5f shell has several states in r²SCAN, and a calculation can end in one that is up to 0.1 eV per atom above the lowest, with another gap and another ranking of the magnetic orders. In our tests, r²SCAN's volumes for metals with moments on plutonium ran from 6% too small to 10% too large.", "The ground state's moments on plutonium are the spins alone, without the orbital moments that spin–orbit coupling brings. The real moments on plutonium, and their order, may be quite different, and in many such metals they vanish.", "DFT can miss strong correlation in the 5f bands of plutonium, so the real states at the Fermi level may be quite different.", "r²SCAN can give a metal moments that are too large, or that the real one lacks, and can choose the wrong order."], "caution": "The crystal's structure or ground state is in some doubt; see the notes after the results.", "values": {"mean_charges_e": {"Pu": 1.12, "Ni": -0.37}, "charges_of_unlike_sites_e": {"Pu1": 1.32, "Pu2": 1.02, "Ni1": -0.47, "Ni2": -0.27, "Ni3": -0.39}, "mean_basin_volumes_Å3": {"Pu": 18.6, "Ni": 12.5}}, "structure": {"cell": {"a": 4.905, "c": 24.246}, "sites": [["Pu", "3a", 0, 0, 0], ["Pu", "6c", 0, 0, 0.1407], ["Ni", "3b", 0, 0, 0.5], ["Ni", "6c", 0, 0, 0.3329], ["Ni", "18h", 0.1664, 0.8336, 0.2516]], "relaxed_in": "r²SCAN", "starting_structure": "a measured one from the Crystallography Open Database"}, "ground_state": {"method": "r²SCAN", "program": "our DFT code", "energy_above_hull_meV_per_atom": 8, "magnetic_order": "ferrimagnetic", "kind_of_order_is_decided_in_this_method": false}, "notes_on_the_results": {"notes": ["The remaining notes are on the crystal's structure and ground state.", "The magnetic order is undecided, since the lowest states are too close to rank with confidence.", "In its magnetic order, a distortion strains the crystal by up to 0.5% and shifts atoms by up to 0.04 Å, which is averaged out in the structure that is given."]}, "run_times": {"this_property": ["Our DFT code, r²SCAN single point with Bader charges, with its SCF unconverged (24 atoms, 250 k-points, spin-polarised): 11 min on 16 vCPUs (AMD EPYC).", "Our DFT code, r²SCAN single point with Bader charges (24 atoms, 250 k-points, spin-polarised): 48 min on 32 vCPUs (Intel Xeon).", "Together these used 29 vCPU-hours."]}}